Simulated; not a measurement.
{"formula": "MgInF5", "space_group": "C2/c", "property": "Seebeck coefficient against doping and temperature", "of": {"carriers": "electrons"}, "method": {"name": "Boltzmann equation at a constant relaxation time, on HSE06's bands with spin–orbit coupling, as our own script fitted them to its levels and r²SCAN's", "program": "The DFT code and BoltzTraP2 26.3.1", "known_error": "In our only tests with gaps over 1 eV in r²SCAN, on three oxides and TiCoSb, whose gaps reach 2.2 eV, it fell short of all 14 measured coefficients, typically by a third."}, "notes": ["BoltzTraP2 interpolated the bands from 125 k-points that symmetry leaves distinct, and misses further points near the edges by about 1 meV.", "Each mass is that of one parabolic band with as many electrons and the same conductivity or Seebeck coefficient.", "The values without an axis are for grains of all orientations side by side. In so low a symmetry the axes are the conductivity's principal ones, which are found anew at each doping and temperature.", "While one sign of carrier conducts, the coefficient depends on how the relaxation time changes with energy, and not on its length. The second set of values has scattering in proportion to the density of states, which in doped crystals missed measurements by more, nearly always falling short, and sometimes had the wrong sign.", "The highest power factor is sought among the dopings of 10¹⁷ to 10²¹ per cm³ that give the coefficient the carriers' own sign, and leave the Fermi level within 0.5 eV of the gap.", "Doping only moves the Fermi level in the static crystal's bands, which is crude at 10²¹ per cm³. Phonon drag and polarons are left out, and whether the crystal can be so doped or so heated isn't calculated.", "The remaining notes are on the crystal's structure and ground state.", "The gap of a halide in r²SCAN is typically 25 to 35% too narrow, by our tests."], "caution": "Some of these results are doubtful; see the notes after them.", "values": {"net_doping_per_cm3": [1e+18, 1e+19, 1e+20, 1e+21], "seebeck_coefficient_microvolt_per_K": {"300 K": [-421, -229, -77, null], "600 K": [-512, -315, -137, null], "900 K": [-565, -368, -181, null]}, "seebeck_coefficient_with_scattering_by_density_of_states_microvolt_per_K": {"300 K": [-372, -186, -51, null], "600 K": [-463, -268, -99, null], "900 K": [-515, -318, -137, null]}, "seebeck_coefficient_by_axis_microvolt_per_K": {"best conducting": {"300 K": [-422, -229, -78, null], "600 K": [-512, -316, -139, null], "900 K": [-567, -370, -184, null]}, "second": {"300 K": [-421, -229, -77, null], "600 K": [-511, -315, -137, null], "900 K": [-564, -367, -180, null]}, "third": {"300 K": [-421, -229, -77, null], "600 K": [-511, -315, -136, null], "900 K": [-564, -366, -180, null]}}, "conductivity_over_relaxation_time_1e18_per_ohm_m_s": {"300 K": [0.049, 0.48, 4.7, null], "600 K": [0.047, 0.47, 4.6, null], "900 K": [0.046, 0.46, 4.5, null]}, "conductivity_over_relaxation_time_by_axis_1e18_per_ohm_m_s": {"best conducting": {"300 K": [0.053, 0.53, 5.1, null], "600 K": [0.052, 0.52, 5.1, null], "900 K": [0.051, 0.51, 5.0, null]}, "second": {"300 K": [0.047, 0.47, 4.6, null], "600 K": [0.046, 0.46, 4.5, null], "900 K": [0.045, 0.45, 4.4, null]}, "third": {"300 K": [0.046, 0.46, 4.4, null], "600 K": [0.045, 0.44, 4.3, null], "900 K": [0.043, 0.43, 4.2, null]}}, "fermi_level_above_the_conduction_band_bottom_eV": {"300 K": [-0.06, 0.01, 0.13, null], "600 K": [-0.18, -0.05, 0.11, null], "900 K": [-0.32, -0.13, 0.08, null]}, "conductivity_mass_in_electron_masses": {"300 K": [0.58, 0.58, 0.6, null], "600 K": [0.59, 0.6, 0.61, null], "900 K": [0.61, 0.61, 0.62, null]}, "seebeck_mass_in_electron_masses": {"300 K": [0.57, 0.57, 0.58, null], "600 K": [0.58, 0.58, 0.58, null], "900 K": [0.58, 0.58, 0.59, null]}, "highest_power_factor_over_relaxation_time_1e10_W_per_m_K2_s": {"300 K": 3.1, "600 K": 8.7, "900 K": 16}, "doping_at_that_power_factor_per_cm3": {"300 K": 4e+19, "600 K": 1e+20, "900 K": 2e+20}, "seebeck_coefficient_at_that_power_factor_microvolt_per_K": {"300 K": -131, "600 K": -135, "900 K": -136}, "gap_of_these_bands_eV": 7.07}, "structure": {"cell": {"a": 8.659, "b": 6.379, "c": 7.274, "beta": 114.39}, "sites": [["Mg", "4a", 0, 0, 0], ["In", "4e", 0, 0.4472, 0.25], ["F", "4e", 0, 0.1085, 0.25], ["F", "8f", 0.0168, 0.3102, 0.9618], ["F", "8f", 0.2452, 0.0404, 0.6316]], "relaxed_in": "r²SCAN", "starting_structure": "a calculated one from the Alexandria database"}, "ground_state": {"method": "r²SCAN", "program": "dft", "energy_above_hull_meV_per_atom": 21, "magnetic_order": "none"}, "notes_on_the_results": {"notes": ["The bands are r²SCAN's, corrected by a fit to HSE06's own levels at 42 k-points. Near the edges the fit misses a point that is left out of it by about 5 meV, on average.", "The bands have a gap of 7.07 eV, against a gap of 5.60 eV in r²SCAN with spin–orbit coupling.", "Within 0.3 eV of their bottom, the conduction bands have minima at Γ (one valley).", "A null Seebeck coefficient at one doping is where the Fermi level would lie over 0.5 eV beyond the gap, which wasn't calculated."]}, "run_times": {"this_property": ["r²SCAN+SOC single point with band energies, 5 runs (14 atoms, 60 k-points): from 9 s (bands at 8 k-points) to 24 s (bands at 72 k-points) on 16 vCPUs (Intel Xeon), summing to 75 s.", "Gaussian-process model of a hybrid's correction to the bands, 3 runs: 1 s each on 4 vCPUs, summing to 3 s.", "HSE06+SOC single point with band energies, 2 runs (14 atoms, 18 k-points, light settings): 52 s (bands at 19 k-points) and 96 s (bands at 15 k-points) on 16 vCPUs.", "BoltzTraP2, band interpolation and Boltzmann transport (14 atoms, 17 bands, 125 irreducible k-points): 6 s on 4 vCPUs (AMD EPYC).", "BoltzTraP2, band interpolation and search for valleys (14 atoms, 17 bands, 125 irreducible k-points): 3 s on 4 vCPUs (AMD EPYC).", "Together these used 60 vCPU-minutes."]}}